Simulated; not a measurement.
{"formula": "NiMnSc2O6", "space_group": "P2_1/c", "property": "refractive index and optical absorption", "method": {"name": "r²SCAN+U by independent particles, moved to HSE06's gap, without excitons, local fields, phonons or spin–orbit coupling", "program": "dft", "known_error": "We have no test on magnets, and in our tests on 54 other crystals with direct gaps over 1.2 eV, it missed the refractive index measured below the gap by 3% on average."}, "notes": ["In a magnet one shift for all transitions is crude, and those within an ion's own shell, which colour many such crystals, are missing.", "The onsets share the error of HSE06's gap. In our tests on 44 magnetic insulators of 3d metals, HSE06 missed the measured gap, mostly an edge of absorption, by 0.7 eV on average, and was usually too wide.", "Coordinates of k are in the reciprocal axes of the conventional cell.", "The remaining notes are on the crystal's structure and ground state.", "In our tests on oxides, the gap in r²SCAN with a U missed measured ones by 0.5 eV on average, and was about as often too wide as too narrow.", "r²SCAN+U can choose the wrong magnetic order, or give one to a crystal that really has none."], "structure": {"cell": {"a": 4.997, "b": 5.346, "c": 8.85, "beta": 123.5}, "sites": [["Ni", "2a", 0, 0, 0], ["Mn", "2d", 0.5, 0, 0.5], ["Sc", "4e", 0.2183, 0.0748, 0.7457], ["O", "4e", 0.1305, 0.1825, 0.436], ["O", "4e", 0.2485, 0.7024, 0.424], ["O", "4e", 0.3997, 0.0597, 0.2608]], "relaxed_in": "r²SCAN+U (U = 2.4 eV on Ni and 1.7 eV on Mn)", "starting_structure": "a calculated one from the Materials Project"}, "values": {"refractive_index_at_long_wavelengths": 2.34, "electronic_permittivity": 5.47, "refractive_index_at_589_nm": 2.46, "refractive_index_at_589_nm_by_polarisation": {"at 11° from c": 2.41, "at 23° from a": 2.46, "along b": 2.5}, "birefringence_at_long_wavelengths": 0.075, "birefringence_at_589_nm": 0.089, "abbe_number": 13, "onset_of_direct_absorption_at_1_per_μm_eV": 3.38, "onset_above_band_gap_eV": 0.25, "onset_of_direct_absorption_at_10_per_μm_eV": 3.42, "direct_absorption_at_589_nm_per_μm": 0, "efficiency_of_an_ideal_solar_cell_0.5_μm_thick_by_direct_absorption_percent": 1.7}, "ground_state": {"method": "r²SCAN+U", "program": "dft", "energy_above_hull_meV_per_atom": 22, "magnetic_order": "ferromagnetic"}, "notes_on_the_results": {"notes": ["Every transition is moved up by 1.05 eV, which makes the least direct gap 3.38 eV, as in HSE06. The band gap in HSE06 is 3.13 eV, and without phonons nothing is absorbed between the two.", "The transition across r²SCAN+U's least direct gap, at a point near k = (0.36, 0.43, −0.19), is weak: its Kane energy 2|p|²/m is 0.15 eV, as a mean over polarisations. The first transition at that point whose mean Kane energy is 1 eV or more lies 1.62 eV higher. But absorption is strong just above that gap, so the transition across the least direct gap doesn't describe the edge.", "The polarisations' onsets lie close together: their spread, from where one reaches 1 per μm to where all do, is 0.03 eV.", "Up to 10 eV, the mean ε₂, smoothed, has peaks of 4.8 at 3.8 eV, 4.2 at 5.0 eV and 6.4 at 8.3 eV.", "Sunlight (AM1.5G) offers 1.3 mA/cm² above the band gap of 3.13 eV, of which a film 500 nm thick on a mirror, with no reflection at its front, absorbs 0.6. With only the radiative loss of a perfect absorber with that gap, a film's efficiency would be 1.7%."]}, "run_times": {"this_property": ["HSE06 single point with band energies (20 atoms, 36 k-points, bands at 8 k-points, spin-polarised): 4.3 min on 16 vCPUs (Intel Xeon).", "r²SCAN+U single point with independent-particle optics, 2 runs (20 atoms, 192 k-points, spin-polarised): 99 s (1 k-point for the optics, 67 empty bands) and 11 min (89 empty bands) on 16 vCPUs.", "Together these used 4.6 vCPU-hours."]}}